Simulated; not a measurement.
{"formula": "TlCoCl3", "space_group": "P6_3/mmc", "property": "phonon spectrum", "method": {"name": "harmonic phonons by finite displacements in r²SCAN+U", "program": "Our DFT code for the forces and phonopy 4.13 for the interpolation, with our own scripts for the force constants and sums", "known_error": "In our tests of r²SCAN, 11 of 136 crystals with a measured structure had an imaginary mode, and in 7 crystals whose lowest mode was at 20i to 73i cm⁻¹, VASP's lay within 9 cm⁻¹ of it."}, "notes": ["The force constants are from frozen waves at 6 distinct wavevectors, on a superlattice that is at least 11 Å across.", "Its magnetic state has less symmetry than its space group, as has any distortion that comes with it, which can split modes, and where it makes two kinds of one named point, the softer is listed.", "The zone's boundary is listed only where a wave doubles the cell.", "A negative frequency is an imaginary one.", "The vibrations are calculated without spin–orbit coupling, which can shift them with such heavy atoms.", "The remaining notes are on the crystal's structure and ground state.", "A real form can lie above another if it is made at high pressure or temperature. DFT can also misrank two forms, as r²SCAN puts rutile above anatase, and hcp Co above bcc.", "In our tests on five chlorides and bromides, the gap in r²SCAN with a U was up to 1.5 eV too narrow.", "r²SCAN+U can choose the wrong magnetic order, or give one to a crystal that really has none."], "caution": "Some of these results are doubtful; see the notes after them.", "values": {"has_imaginary_modes": true, "most_imaginary_frequency_cm-1": -16, "most_imaginary_at": "M", "highest_frequency_cm-1": 283, "optical_frequencies_at_gamma_cm-1": [17, 20, 23, 24, 24, 26, 26, 114, 114, 114, 115, 115, 115, 116, 157, 157, 157, 183, 184, 186, 194, 195, 222, 247, 247, 276, 283], "frequencies_at_zone_boundary_cm-1": {"M": [-16, 14, 17, 18, 26, 27, 44, 49, 52, 77, 114, 115, 115, 117, 120, 124, 140, 152, 156, 166, 180, 181, 194, 195, 210, 222, 246, 264, 267, 283], "L": [15, 15, 22, 22, 32, 32, 58, 58, 79, 79, 98, 98, 124, 124, 132, 132, 141, 141, 160, 160, 175, 175, 219, 219, 224, 224, 239, 239, 260, 260], "A": [20, 20, 20, 20, 25, 25, 49, 49, 49, 49, 85, 85, 127, 127, 137, 137, 137, 137, 158, 158, 158, 158, 226, 226, 226, 226, 236, 236, 272, 272]}, "dispersion_cm-1": {"(ζ, 0, 0)": {"ζ = 0": [0, 0, 0, 17, 20, 23, 24, 24, 26, 26, 114, 114, 114, 115, 115, 115, 116, 157, 157, 157, 183, 184, 186, 194, 195, 222, 247, 247, 276, 283], "ζ = 1/4*": [-10, 14, 17, 19, 19, 22, 37, 39, 41, 59, 114, 115, 115, 116, 117, 120, 128, 154, 156, 161, 182, 183, 194, 195, 198, 222, 246, 254, 277, 280], "ζ = 1/2": [-16, 14, 17, 18, 26, 27, 44, 49, 52, 77, 114, 115, 115, 117, 120, 124, 140, 152, 156, 166, 180, 181, 194, 195, 210, 222, 246, 264, 267, 283]}, "(ζ, ζ, 0)": {"ζ = 0": [0, 0, 0, 17, 20, 23, 24, 24, 26, 26, 114, 114, 114, 115, 115, 115, 116, 157, 157, 157, 183, 184, 186, 194, 195, 222, 247, 247, 276, 283], "ζ = 1/3*": [-17, 16, 16, 19, 31, 32, 47, 52, 66, 67, 115, 115, 116, 116, 126, 129, 131, 156, 161, 162, 180, 192, 193, 195, 195, 222, 265, 265, 268, 269], "ζ = 1/2": [-16, 14, 17, 18, 26, 27, 44, 49, 52, 77, 114, 115, 115, 117, 120, 124, 140, 152, 156, 166, 180, 181, 194, 195, 210, 222, 246, 264, 267, 283]}, "(0, 0, ζ)": {"ζ = 0": [0, 0, 0, 17, 20, 23, 24, 24, 26, 26, 114, 114, 114, 115, 115, 115, 116, 157, 157, 157, 183, 184, 186, 194, 195, 222, 247, 247, 276, 283], "ζ = 1/4*": [11, 11, 20, 22, 23, 23, 28, 28, 51, 76, 82, 83, 108, 122, 122, 138, 138, 158, 158, 162, 166, 167, 190, 209, 209, 238, 240, 241, 273, 280], "ζ = 1/2": [20, 20, 20, 20, 25, 25, 49, 49, 49, 49, 85, 85, 127, 127, 137, 137, 137, 137, 158, 158, 158, 158, 226, 226, 226, 226, 236, 236, 272, 272]}}, "density_of_states": {"bin_width_cm-1": 20, "percent_of_modes": [9, 11, 6, 6, 4, 8, 10, 7, 10, 4, 5, 7, 5, 7, 0], "percent_imaginary": 0.4}, "mean_frequency_cm-1": null, "zero_point_energy_meV_per_atom": null, "vibrational_entropy_J_per_K_mol_atoms": null, "isochoric_heat_capacity_J_per_K_mol_atoms": null}, "structure": {"cell": {"a": 6.941, "c": 5.931}, "sites": [["Tl", "2c", "1/3", "2/3", 0.25], ["Co", "2a", 0, 0, 0], ["Cl", "6h", 0.8379, 0.6758, 0.25]], "relaxed_in": "r²SCAN+U (U = 2.3 eV on Co)", "starting_structure": "a calculated one from the Materials Project"}, "ground_state": {"method": "r²SCAN+U", "program": "our DFT code", "energy_above_hull_meV_per_atom": 14, "magnetic_order": "antiferromagnetic"}, "notes_on_the_results": {"notes": ["No Born charges could be had, so the LO–TO splitting is left out near Γ, and the top of each band of modes may be too low. So may the highest frequency, and any gap between the bands may be too wide or not be real.", "There are imaginary modes at 2 of the 6 wavevectors that were calculated. The lowest calculated mode is 16i cm⁻¹ at M. It has 67% of its kinetic energy on Cl and 32% on Co, and moves the atoms mostly along c. So the crystal would probably distort at 0 K, unless zero-point motion prevents it. Heat can make such a structure stable, which harmonic phonons can't show.", "The sums over the modes don't count as values, since they need every mode to be real. With every imaginary mode, which is 0.4% of all, taken as a real one of the same size, the sums over the zone give a mean frequency of 130 cm⁻¹, a zero-point energy of 24.2 meV per atom, and at 298 K an entropy of 44.8 and a heat capacity of 23.9 J/(K·mol of atoms).", "The forces are those of its calculated antiferromagnetic order at 0 K.", "The dispersion's lines are in the reciprocal axes of the conventional cell, and run from Γ up to the wave that doubles the primitive cell. A point with * is interpolated, which is least sure for the lowest branches, and can make a real mode imaginary. A mode with * that lies below the lowest calculated one may be the interpolation's own error. The moments make some equivalent directions unlike. Each line is only one of those, and its indices don't say which. Without the LO–TO splitting, its longitudinal modes may be too low at ζ = 0, and any interpolated point is less sure.", "The remaining notes are on the crystal's structure and ground state.", "The crystal lies 14 meV per atom above another structure of this formula, one from the Materials Project in space group Pbca."]}, "run_times": {"this_property": ["Our DFT code, r²SCAN+U single point (20 atoms, 32 k-points, spin-polarised): 45 s on 4 vCPUs (AMD EPYC).", "Our DFT code, r²SCAN+U single point, 47 runs (spin-polarised): from 20 s (20 atoms, 32 k-points) to 68 s (40 atoms, 16 k-points) on 16 vCPUs (AMD EPYC), summing to 36 min.", "Our DFT code, PBEsol+U single point, 6 runs (20 atoms, spin-polarised): from 13 s (18 k-points, light settings) to 38 s (24 k-points) on 4 vCPUs (AMD EPYC), summing to 2.1 min.", "Our DFT code, PBEsol+U search for the lowest filling of the orbitals, 3 runs (20 atoms, 8 k-points, spin-polarised, light settings): 19 s to 3.9 min each on 4 vCPUs (AMD EPYC), summing to 6.7 min.", "Our DFT code, PBEsol+U relaxation, 4 runs (20 atoms, spin-polarised): from 12 s (24 k-points, 2 steps) to 27 s (100 k-points, 2 steps) on 16 vCPUs (AMD EPYC), summing to 74 s.", "Our DFT code, PBEsol+U single point with band energies, 2 runs (20 atoms, 100 k-points, spin-polarised): 28 s (bands at 32 k-points) and 39 s (bands at 75 k-points) on 16 vCPUs (AMD EPYC).", "Our DFT code, PBEsol+U DFPT permittivity and Born charges with their ground state (20 atoms, 36 k-points, further k-points of its own for the field's response, spin-polarised): 3.2 min on 16 vCPUs (AMD EPYC).", "phonopy, phonon spectrum and thermal properties from given force constants (10 atoms): 1 s on 4 vCPUs (AMD EPYC).", "phonopy, phonon density of states from given force constants (10 atoms): 1 s on 4 vCPUs (AMD EPYC).", "phonopy, phonon dispersion from given force constants (10 atoms): 1 s on 4 vCPUs (AMD EPYC).", "Together these used 12 vCPU-hours."]}}